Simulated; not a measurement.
{"formula": "Zn2SeS", "space_group": "R3m", "property": "point defect", "of": {"defect": "F on Se's site"}, "method": {"name": "HSE06 supercell at one k-point, with the atoms held where r²SCAN left them after a search in PBEsol, and corrected for its size", "program": "VASP 6.6.1, with our DFT code for the band gap and the permittivities, and pydefect 0.10.1 for the correction", "known_error": "Twenty donors' levels were 0.13 eV from measured ones on average, but the eight deeper than 0.1 eV were 0.3 off and the worst 1.2."}, "notes": ["Charges from +1 to −1 were calculated, in a supercell of 48 atoms whose images lie 10.3 Å apart. There, at one mean-value k-point, away from Γ, VASP relaxed ten defect structures with PBEsol, and then, with r²SCAN, the best at each charge that the defect held. A relaxation stops, often at its first step in the second functional, once it is predicted to gain under 4 meV more in the first or 8 meV in the second, and that gain is counted. One that runs out of steps may have up to 50 meV left. The size correction (after Kumagai and Oba) uses a static permittivity of 9.0 to 9.1 by axis.", "Only the nearest neighbours are listed, so longer bonds may be left out.", "The remaining notes are on the crystal's structure and ground state.", "The gap in r²SCAN is typically 20 to 30% too narrow, by our tests."], "caution": "Some of these results are doubtful; see the notes after them.", "values": {"host_band_gap_eV": 2.61, "stable_charges": [1, -1], "transition_levels": [{"charges": "+1/-1", "above_valence_band_eV": 2.19, "below_conduction_band_eV": 0.43}]}, "structure": {"cell": {"a": 3.908, "c": 19.163}, "sites": [["Zn", "3a", 0, 0, 0], ["Zn", "3a", 0, 0, 0.4926], ["Se", "3a", 0, 0, 0.6207], ["S", "3a", 0, 0, 0.1216]], "relaxed_in": "r²SCAN", "starting_structure": "a calculated one from the Materials Project"}, "ground_state": {"method": "r²SCAN", "program": "our DFT code", "energy_above_hull_meV_per_atom": 13, "magnetic_order": "none"}, "notes_on_the_results": {"notes": ["VASP then ran HSE06 on three of the defect's structures and on the perfect cell, with the atoms held. Those are the states that were stable in r²SCAN or might become so, and the hybrid hasn't tested any other charge. The valence-band top is the perfect cell's highest level, moved by r²SCAN's step from its k-point to the true top, and the gap of 2.6 eV is HSE06's by our DFT code.", "As the Fermi level rises through the gap, the defect's charge goes from +1 to −1. (+1/−1) lies 2.19 eV above the valence-band top and 0.43 eV below the conduction-band bottom. It takes more than one electron at once (negative U), and there the charge 0 lies 0.40 eV higher by a hydrogen-like estimate.", "Counting from the valence-band top, the study from r²SCAN's energies, in the same gap, has (+1/−1) at 2.06 eV.", "At a charge of +1, it has 3 Zn at 2.10 to 2.39 Å, where Se had 4 Zn at 2.42 to 2.45 Å (of which 1 Zn is now 3.59 Å away), and lies 0.6 Å off the site. At a charge of −1, it has 2 Zn at 1.99 Å, where Se had 4 Zn at 2.42 to 2.45 Å (of which 2 Zn are now 2.85 Å away), and lies 1.2 Å off the site, and 2 Zn atoms have moved 0.7 Å towards the defect's site.", "HSE06 often makes so wide a gap too narrow, by a few tenths of an eV or, in the widest, by over 2 eV, so levels may lie further from one edge or both than is given, and one just inside the true gap may be missed.", "Another form of this crystal is 3 meV per atom lower, so this one may be unstable to a distortion that this supercell can't hold."]}, "run_times": {"this_property": ["Our DFT code, r²SCAN single point (4 atoms, 108 k-points): 5 s on 4 vCPUs (AMD EPYC).", "Our DFT code, HSE06 single point (4 atoms, 108 k-points): 12 s on 16 vCPUs (AMD EPYC).", "Our DFT code, r²SCAN single point with band energies (4 atoms, 256 k-points, bands at 4 k-points): 6 s on 4 vCPUs (AMD EPYC).", "Our DFT code, r²SCAN DFPT Γ-point phonons, permittivity and Born charges with their ground state (4 atoms, 196 k-points, further k-points of its own for the field's response): 41 s on 4 vCPUs (AMD EPYC).", "pydefect, finite-size charge corrections, 11 runs: 2 to 3 s each on 4 vCPUs (AMD EPYC), summing to 26 s.", "Its runs, timed or not, include those on the perfect crystal, and the semilocal search for the defect's structures."]}}